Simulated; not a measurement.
{"formula": "Mg5CrSe6", "space_group": "C2/m", "property": "band gap", "method": {"name": "HSE06, without phonons or spin–orbit coupling", "program": "dft", "known_error": "In our tests on 44 magnetic insulators of 3d metals, HSE06 missed the measured gap, mostly an edge of absorption, by 0.7 eV on average, and was usually too wide."}, "notes": ["Whether the gap is direct is judged in the zone of the magnetic cell, which is twice as large as the crystal's primitive cell and folds its bands.", "HSE06 can open a false gap in a magnetic chalcogenide, pnictide or intermetallic compound of V, Cr, Fe, Co or Ni that is really a metal, or make a real gap far too wide: in one of our tests three times the measured one.", "The remaining notes are on the crystal's structure and ground state.", "r²SCAN can choose the wrong magnetic order, or give one to a crystal that really has none.", "r²SCAN puts the magnetic metals Cr, Fe and Co too low in energy beside many of their compounds, so this crystal's energy above the hull may be too high."], "values": {"band_gap_eV": 1.71, "gap_type": "indirect", "least_direct_gap_eV": 1.75}, "structure": {"cell": {"a": 6.655, "b": 11.627, "c": 6.652, "beta": 108.62}, "sites": [["Mg", "2a", 0, 0, 0], ["Mg", "4g", 0, 0.3332, 0], ["Mg", "4h", 0, 0.1682, 0.5], ["Cr", "2d", 0, 0.5, 0.5], ["Se", "4i", 0.2593, 0, 0.741], ["Se", "8j", 0.2543, 0.3341, 0.7522]], "relaxed_in": "r²SCAN", "starting_structure": "a calculated one from the Alexandria database"}, "ground_state": {"method": "r²SCAN", "program": "dft", "energy_above_hull_meV_per_atom": 45, "band_gap_eV": 0.33, "magnetic_order": "antiferromagnetic"}, "run_times": {"this_property": ["HSE06 single point with band energies (24 atoms, 18 k-points, bands at 8 k-points, spin-polarised): 61 s on 32 vCPUs (AMD EPYC)."]}}